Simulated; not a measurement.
{"step": "Ta(NH)Cl3* → TaNCl3* + H*", "face": "ε-TaN(10-11)", "about": "Part of a network of reactions for the thermal atomic layer deposition of TaN on itself. The slab was cut from the crystal at rev-vdW-DF2's lattice (a = 5.210, c = 2.913 Å), and is 9.2 Å thick, with its lowest 58% of atoms held and N outermost. In rev-vdW-DF2 it had the lowest surface energy of 12 endings with the film's own formula, of 4 low-index faces that aren't polar, each in its smallest cell. In rev-vdW-DF2's tests of this slab with Cl, CO and an adatom, a finer k-mesh than the energies' moved an energy of adsorption by up to 0.02 eV (0.7%), a wider cell (where the site was the same) by 0.006 eV (0.3%), and more held layers by 0.03 eV (1.1%), where the percentages are of those energies' mean size. Vibrations are taken on a rigid slab, so by the reduced mass the stretch of a bond to one of its N, other than H's, can be a quarter or more too low. The film is taken to be this form of the crystal, though it may grow in another, or be amorphous.", "method": "Plane-wave PAW DFT in our DFT code. rev-vdW-DF2 made the structures and vibrations, from starts that learned potentials proposed, and r²SCAN+rVV10, optB88-vdW and RPBE are single points on those structures. optB88-vdW is close kin to rev-vdW-DF2, so their agreement shows little, and RPBE has no dispersion, so it binds large fragments too weakly. A star marks what is adsorbed. Each fragment is alone in its cell on a clean face, where a film that grows is crowded and rough. Energies are electronic, with no zero-point energy unless they say so. The slab is Ta48N48, with its lowest 56 atoms held, in a cell of 1.12 nm² by 25 Å, with a dipole correction. Its k-mesh is 2×2 shifted for structures and 3×3 shifted for energies, which are extrapolated from a Gaussian smearing of 0.2 eV. Each energy had a search for lower electronic states. rev-vdW-DF2's also tested for a magnet, and the other methods have spin only where it found one. Wavenumbers are with the slab held still, so by the reduced mass the stretch of a bond to one of its atoms is too low, by up to about half where that atom is much the lighter. Reactants and products are each at their lowest found, and apart, from runs that aren't among those timed here. Atoms count as bonded within 1.22 times the sum of their covalent radii plus 0.1 Å, and hollows of different stacking aren't told apart.", "search": "The learned potential PET-MAD began 18 scans and 40 guesses with the bonds half made, and refined the lowest, which it also tried at 24 other places. Another learned potential climbed from 32 copies of the lowest tops. DFT tried 3 of the lowest paths, and a lower one may exist. Moves between sites and conformers are taken to be faster than the step. One calculator jumped between all these structures, which is the likely cause of any warning on its trajectory's energy.", "known_errors": ["Against 15 barriers of small molecules on Ru, Rh, Ir and NiAl, derived from measurements (three are those of functionals that match molecular beams, one of them RPBE), the mean absolute error was 0.41 eV (46% of the mean size) in rev-vdW-DF2, 0.50 (55%) in r²SCAN+rVV10, 0.35 (39%) in optB88-vdW and 0.16 (18%) in RPBE. On average rev-vdW-DF2 put the 7 from the gas 0.56 eV (77%) too low, the 5 splittings on the surface 0.29 eV (31%) too low and the 3 recombinations 0.28 eV (22%) too high. In rev-vdW-DF2, 29 differences between them of over 0.2 eV (0.87 on average) were 58% off, and 86% had the right sign. So rev-vdW-DF2 missed our pass mark (0.2 eV and 25%, with differences under 50% off and 85% right in sign). RPBE met it. Trends between faces are barely tested. No measured case had a halogen, a precursor or a large ligand, or was on Mo or a silicide.", "In all 26 whole reactions that were checked against tabulated enthalpies (of metal halides, carbonyls and RuO₄), all four methods put the way from the gaseous precursor to the film too far uphill, by a mean 1.6 to 1.9 eV a molecule (47% to 57% of the mean size). Their spread doesn't show this error, and how it's shared among the steps is unknown.", "A random 162 steps were searched again on PET-MAD alone, about three times as hard and from another seed. In rev-vdW-DF2 its top was over 0.1 eV lower (about 14% of a typical barrier) in 24, and that much higher in 11. Only 10 of the lower ones were converged saddles that lead to the products, and those were at most 0.5 eV lower.", "As a test of the program alone, VASP made r²SCAN+rVV10 single points on the same structures for 1099 steps of smaller fragments without spin. Its barriers differed from our DFT code's by a mean 0.004 eV (0.6% of their mean size), and by at most 0.03."], "outcome": "The top is a saddle that was converged on DFT's forces, with a negative curvature along its mode. DFT relaxations from its two sides gave the structures before and after it. Those could stop at 0.05 eV/Å, so either may be a shelf and no true minimum.", "top_above_the_reactants_eV": {"rev-vdW-DF2": 0.72, "r²SCAN+rVV10": 0.81, "optB88-vdW": 0.81, "RPBE": 1.12, "range": "0.40 eV, 46% of their mean size (0.09 eV without RPBE)"}, "reaction_energy_eV": {"rev-vdW-DF2": -0.98, "r²SCAN+rVV10": -1.0, "optB88-vdW": -1.01, "RPBE": -0.82, "range": "0.19 eV, 20% of their mean size (0.03 eV without RPBE)", "signs": "agree"}, "rates": {"about": "By transition-state theory, at kT/h over the highest in free energy of the top and the two sides, with no tunnelling, diffusion or count of equivalent paths. Where two fragments meet, a constant is per site, and is to be multiplied by both coverages. The adsorbate's atoms vibrate harmonically on a rigid slab, with imaginary modes and those under 50 cm⁻¹ raised to that, which understates the entropy of what is loosely bound.", "°C": [200, 300, 400], "forward": {"rev-vdW-DF2_zero_point_change_to_the_top_eV": -0.2, "rev-vdW-DF2_prefactor_over_the_top_at_300_°C_per_s": "1.5e+13", "log10_rate_constant_per_s": {"rev-vdW-DF2": [7.6, 8.6, 9.4], "r²SCAN+rVV10": [6.6, 7.8, 8.7], "optB88-vdW": [6.6, 7.8, 8.7], "RPBE": [3.3, 5.1, 6.3], "range": [4.3, 3.5, 3.1], "range_without_RPBE": [1.0, 0.8, 0.7]}}, "backward": {"rev-vdW-DF2_zero_point_change_to_the_top_eV": -0.09, "rev-vdW-DF2_prefactor_over_the_top_at_300_°C_per_s": "1.0e+13", "log10_rate_constant_per_s": {"rev-vdW-DF2": [-4.2, -1.2, 1.0], "r²SCAN+rVV10": [-5.3, -2.1, 0.2], "optB88-vdW": [-5.5, -2.2, 0.1], "RPBE": [-6.7, -3.2, -0.7], "range": [2.5, 2.0, 1.7], "range_without_RPBE": [1.3, 1.0, 0.9]}}}, "in_rev-vdW-DF2": {"apart": {"Ta(NH)Cl3*": "Ta to 1 N and 4 Ta; Cl to 1 Ta; N to 2 Ta", "TaNCl3*": "Ta to 1 N and 2 Ta; Cl to 1 Ta (×2); N to 2 Ta", "H*": "H to 2 Ta"}, "along_the_path": {"before": {"eV_against_the_top_on_the_structures_mesh": -0.57, "parting_N5–H6_Å": 1.04, "bonded": "Ta to 2 N and 4 Ta; Cl to 2 Ta (×2); N to 2 Ta"}, "top": {"eV_against_the_top_on_the_structures_mesh": 0.0, "parting_N5–H6_Å": 1.35, "bonded": "Ta to 2 N and 4 Ta; Cl to 1 Ta; Cl to 2 Ta; N to 2 Ta; H to 1 Ta"}, "after": {"eV_against_the_top_on_the_structures_mesh": -1.11, "parting_N5–H6_Å": 2.36, "bonded": "Ta to 2 N and 4 Ta; Cl to 1 Ta; Cl to 2 Ta; N to 2 Ta; H to 2 Ta"}}, "at_the_top": {"bonds_to_the_slab_Å": {"Ta1–N(s)": [2.05, 2.25], "Ta1–Ta(s)": [2.74, 3.38, 3.47, 3.49], "Cl3–Ta(s)": [2.77], "Cl4–Ta(s)": [2.57, 2.91], "N5–Ta(s)": [2.08, 2.19], "H6–Ta(s)": [2.12]}, "own_bonds_Å": {"Ta1–Cl2": 2.33, "Ta1–Cl3": 2.49, "Ta1–Cl4": 2.69, "Ta1–N5": 1.93, "N5–H6": 1.35}, "bader_charge_e": -1.03, "bader_charges_e": {"Ta1": 2.23, "Cl2": -0.58, "Cl3": -0.64, "Cl4": -0.68, "N5": -1.32, "H6": -0.05}, "work_function_eV": {"clean": 4.28, "with_it": 4.86}, "d_band_centre_of_the_bonded_atoms_when_clean_eV": 0.92, "largest_move_of_a_slab_atom_Å": 0.12, "wavenumbers_cm-1": "1323i 52 64 72 101 120 138 140 171 175 233 269 353 366 474 551 735 1189", "structure_Å": "Ta1 0.00 0.00 1.18; Cl2 -0.73 -0.57 3.32; Cl3 1.56 1.85 1.74; Cl4 2.20 -1.54 1.42; N5 -1.53 1.01 0.58; H6 -2.87 0.88 0.69; Ta(s) -1.15 -0.03 -1.31; Ta(s) 0.83 -2.70 -0.87; Ta(s) 0.81 2.61 -0.82; N(s) 0.91 0.53 -0.81; Ta(s) 3.05 -0.02 -0.47; N(s) -0.66 -1.63 0.11; Ta(s) -2.39 2.57 -0.50"}}, "run_times": ["a search for a fragment's poses with the learned potential PET-MAD (102 atoms): 1,034 s on 16 vCPUs (Intel Xeon).", "a search for a step's saddles with the learned potential PET-MAD (102 atoms): 1,657 s on 16 vCPUs (Intel Xeon).", "rev-vdW-DF2 search for a saddle and its ends in our DFT code, with the learned potential PET-MAD choosing the steps, 2 runs (102 atoms): 1,008 to 1,389 s each on 16 vCPUs (AMD EPYC).", "rev-vdW-DF2 relaxation of a slab in our DFT code (96 atoms): 72 s on 16 vCPUs (AMD EPYC).", "rev-vdW-DF2 single point on a slab in our DFT code, with a search for lower electronic states, 3 runs (96 to 102 atoms): 51 to 1,360 s each on 16 vCPUs (Intel Xeon).", "r²SCAN+rVV10 single point on a slab in our DFT code, with a search for lower electronic states, 2 runs (96 to 102 atoms): 455 to 514 s each on 16 vCPUs (AMD EPYC, Intel Xeon).", "optB88-vdW single point on a slab in our DFT code, with a search for lower electronic states, 2 runs (96 to 102 atoms): 78 to 97 s each on 16 vCPUs (AMD EPYC).", "RPBE single point on a slab in our DFT code, with a search for lower electronic states, 2 runs (96 to 102 atoms): 153 to 163 s each on 16 vCPUs (Intel Xeon).", "searches for saddles and their ends with a learned potential, and not DFT (102 atoms): 17 s on one shared H100.", "rev-vdW-DF2 force constants of an adsorbate by finite differences in our DFT code (102 atoms): 1,511 s on 16 vCPUs (AMD EPYC)."]}